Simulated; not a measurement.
{"formula": "K2NiF4", "space_group": "I4/mmm", "property": "Raman spectrum", "method": {"name": "harmonic modes at Γ, from force constants by displacements in r²SCAN+U, and Raman tensors by perturbation theory in PBEsol, with Placzek's formula for a powder's areas at 532 nm and 300 K, off resonance", "program": "The DFT code, with our own scripts for the modes, their symmetries and their areas", "known_error": "In our tests on 11 magnets with a gap, ten of them with a U, half of 62 measured Raman lines were met within 1.2%, and nine in ten within 3.8%."}, "notes": ["Strongest means of largest area. Widths aren't calculated, and a narrow line may stand taller.", "At third order the DFT code takes a magnet only in a GGA without a U, whose gap is usually far too narrow, and the response may then be several times too large. So the lines' areas, the permittivity and any longitudinal frequency are unsettled, and nothing that rests on them counts as a value.", "Only a few kinds of bond are examined in naming a mode's motion, so it may also stretch others.", "The magnetic order has less symmetry than the atoms, and the modes are averaged over its domains, so any splitting that it causes is left out.", "Scattering by magnons is left out.", "The remaining notes are on the crystal's structure and ground state.", "In our tests on five chlorides and bromides, the gap in r²SCAN with a U was up to 1.5 eV too narrow. We have tested no fluoride, whose gap may be several eV too narrow.", "r²SCAN+U can choose the wrong magnetic order, or give one to a crystal that really has none."], "caution": "Some of these results are doubtful; see the notes after them.", "structure": {"cell": {"a": 4.01, "c": 13.039}, "sites": [["K", "4e", 0, 0, 0.3548], ["Ni", "2a", 0, 0, 0], ["F", "4c", 0, 0.5, 0], ["F", "4e", 0, 0, 0.1539]], "relaxed_in": "r²SCAN+U (U = 2.4 eV on Ni)", "starting_structure": "a measured one from the Crystallography Open Database"}, "values": {"lines_allowed_by_symmetry": 4, "strongest_line_cm-1": null, "strongest_line_percent_of_area": null, "strongest_line_efficiency_1e-9_per_cm_per_sr": null, "total_efficiency_1e-9_per_cm_per_sr": null, "lines": [{"frequency_cm-1": 111, "symmetry": "Eg", "area_percent_of_strongest": null, "kinetic_energy_and_motion": "K 96%"}, {"frequency_cm-1": 165, "symmetry": "Eg", "area_percent_of_strongest": null, "kinetic_energy_and_motion": "F 96%"}, {"frequency_cm-1": 187, "symmetry": "A1g", "area_percent_of_strongest": null, "kinetic_energy_and_motion": "K 100%"}, {"frequency_cm-1": 376, "symmetry": "A1g", "area_percent_of_strongest": null, "kinetic_energy_and_motion": "F 100%; stretches Ni–F"}], "optical_modes_by_where_symmetry_allows_them": {"Raman": "2A1g + 2Eg", "infrared": "3A2u + 4Eu", "neither Raman nor infrared": "B2u"}, "mean_electronic_permittivity_in_PBEsol": null}, "ground_state": {"method": "r²SCAN+U", "program": "dft", "energy_above_hull_meV_per_atom": 0, "magnetic_order": "antiferromagnetic"}, "notes_on_the_results": {"notes": ["By the unsettled areas, the line of largest area, at 376 cm⁻¹ and of symmetry A1g, has an efficiency of 135 × 10⁻⁹ per cm and steradian, and 83% of the area of all the lines. Together, they have 164 × 10⁻⁹ per cm and steradian.", "In the vibration at 376 cm⁻¹, with the largest move of an atom taken as 0.1 Å, the first-order changes of length include 0.00 to +0.10 Å for Ni–F (2.00 to 2.01 Å long) and −0.10 to 0.00 Å for K–F (2.62 to 2.84 Å long, and changing most at 2.62).", "For the three strongest lines by the unsettled areas, the sites with at least 15% of the kinetic energy are: F2 (100%) in the A1g line at 376 cm⁻¹; K (100%) in the A1g line at 187 cm⁻¹; F2 (96%) in the Eg line at 165 cm⁻¹. An element's sites are numbered in the structure's order.", "With a least direct gap of only 1.53 eV in PBEsol, the Raman strengths are rough, and in our test a gap of 1.2 eV gave ZnO the wrong strongest line. They grow fast as a gap narrows, so any error in the gap shows in them, and a laser of 2.33 eV that is near the real gap, or above it, gives other strengths, by resonance.", "A separate calculation of its harmonic spectrum, by frozen waves, found no imaginary mode at its own wavevectors."]}, "run_times": {"this_property": ["r²SCAN+U finite-difference Γ-point phonons with their ground state (14 atoms, 48 k-points, spin-polarised): 45 s on 16 vCPUs (AMD EPYC).", "PBEsol single point, 3 runs (14 atoms, spin-polarised): from 15 s (48 k-points) to 27 s (200 k-points) on 4 vCPUs (Intel Xeon), summing to 59 s.", "PBEsol DFPT Raman tensors and χ⁽²⁾ with their ground state (14 atoms, 4×4×4 k-mesh, 288-point k-mesh for the field's response in a reduced basis, spin-polarised): 35 min on 16 vCPUs (Intel Xeon).", "PBEsol single point with band energies (14 atoms, 200 k-points, bands at 59 k-points, spin-polarised): 19 s on 16 vCPUs (Intel Xeon).", "PBEsol single point with band energies (14 atoms, 200 k-points, bands at 16 k-points, spin-polarised): 34 s on 4 vCPUs (Intel Xeon).", "Together these used 9.8 vCPU-hours."]}}